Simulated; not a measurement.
{"step": "Ni(CH2CHCH2)(Cp)* → Ni(Cp)* + CH2CHCH2*", "abbreviations": {"Cp": "cyclopentadienyl, C5H5"}, "face": "NiAl(100)", "about": "Part of a network of reactions for the thermal atomic layer deposition of NiAl on itself. The slab was cut from the crystal at rev-vdW-DF2's lattice (a = 2.881 Å), and is 8.6 Å thick, with its lowest 57% of atoms held and Al outermost. In rev-vdW-DF2 its surface energy is 26% above that of the lowest face that was tried, (110), at chemical potentials midway between those of the film's equilibria with its two neighbouring solids. In rev-vdW-DF2's tests of this slab with Cl, CO and an adatom, a finer k-mesh than the energies' moved an energy of adsorption by up to 0.02 eV (1.4%), a wider cell (where the site was the same) by 0.007 eV (0.4%), and more held layers by 0.03 eV (1.9%), where the percentages are of those energies' mean size.", "method": "Plane-wave PAW DFT in our DFT code. rev-vdW-DF2 made the structures and vibrations, from starts that learned potentials proposed, and r²SCAN+rVV10, optB88-vdW and RPBE are single points on those structures. optB88-vdW is close kin to rev-vdW-DF2, so their agreement shows little, and RPBE has no dispersion, so it binds large fragments too weakly. A star marks what is adsorbed. Each fragment is alone in its cell on a clean face, where a film that grows is crowded and rough. Energies are electronic, with no zero-point energy unless they say so. The slab is Al48Ni36, with its lowest 48 atoms held, in a cell of 1.00 nm² by 25 Å, with a dipole correction. Its k-mesh is 2×2 shifted for structures and 3×3 shifted for energies, which are extrapolated from a Gaussian smearing of 0.2 eV. Each energy had a search for lower electronic states. rev-vdW-DF2's also tested for a magnet, and the other methods have spin only where it found one. Wavenumbers are with the slab held still, so by the reduced mass the stretch of a bond to one of its atoms is too low, by up to about half where that atom is much the lighter. Reactants and products are each at their lowest found, and apart, from runs that aren't among those timed here. For a metal complex that any cycle doses, a whole silane, H2, O2, O3 and N2O, that is only among the forms in which it lands from the gas. Free molecules and solids were relaxed in rev-vdW-DF2 too, in cells and meshes of their own, and each method has one cutoff for them and the slab. Atoms count as bonded within 1.22 times the sum of their covalent radii plus 0.1 Å, and hollows of different stacking aren't told apart.", "search": "The learned potential PET-MAD began 32 scans, and refined the lowest, which it also tried at 24 other places. Another learned potential climbed from 32 copies of the lowest tops. DFT tried 2 of the lowest paths, and a lower one may exist. Moves between sites and conformers are taken to be faster than the step. One calculator jumped between all these structures, which is the likely cause of any warning on its trajectory's energy.", "known_errors": ["Against 15 barriers of small molecules on Ru, Rh, Ir and NiAl, derived from measurements (three are those of functionals that match molecular beams, one of them RPBE), the mean absolute error was 0.41 eV (46% of the mean size) in rev-vdW-DF2, 0.50 (55%) in r²SCAN+rVV10, 0.35 (39%) in optB88-vdW and 0.16 (18%) in RPBE. On average rev-vdW-DF2 put the 7 from the gas 0.56 eV (77%) too low, the 5 splittings on the surface 0.29 eV (31%) too low and the 3 recombinations 0.28 eV (22%) too high. In rev-vdW-DF2, 29 differences between them of over 0.2 eV (0.87 on average) were 58% off, and 86% had the right sign. So rev-vdW-DF2 missed our pass mark (0.2 eV and 25%, with differences under 50% off and 85% right in sign). RPBE met it. Trends between faces are barely tested. No measured case had a halogen, a precursor or a large ligand, or was on Mo or a silicide.", "In all 26 whole reactions that were checked against tabulated enthalpies (of metal halides, carbonyls and RuO₄), all four methods put the way from the gaseous precursor to the film too far uphill, by a mean 1.6 to 1.9 eV a molecule (47% to 57% of the mean size). Their spread doesn't show this error, and how it's shared among the steps is unknown.", "A random 162 steps were searched again on PET-MAD alone, about three times as hard and from another seed. In rev-vdW-DF2 its top was over 0.1 eV lower (about 14% of a typical barrier) in 24, and that much higher in 11. Only 10 of the lower ones were converged saddles that lead to the products, and those were at most 0.5 eV lower.", "As a test of the program alone, VASP made r²SCAN+rVV10 single points on the same structures for 1099 steps of smaller fragments without spin. Its barriers differed from our DFT code's by a mean 0.004 eV (0.6% of their mean size), and by at most 0.03."], "outcome": "The top is a saddle that was converged on DFT's forces, with a negative curvature along its mode. DFT relaxations from its two sides gave the structures before and after it. Those could stop at 0.05 eV/Å, so either may be a shelf and no true minimum.", "top_above_the_reactants_eV": {"rev-vdW-DF2": 0.13, "r²SCAN+rVV10": 0.15, "optB88-vdW": 0.11, "RPBE": 0.19, "range": "0.08 eV, 55% of their mean size (0.04 eV without RPBE)"}, "top_above_the_free_molecule_eV": {"rev-vdW-DF2": -3.56, "r²SCAN+rVV10": -3.74, "optB88-vdW": -3.67, "RPBE": -1.73, "range": "2.01 eV, 63% of their mean size (0.18 eV without RPBE)", "signs": "agree"}, "reaction_energy_eV": {"rev-vdW-DF2": -1.28, "r²SCAN+rVV10": -1.33, "optB88-vdW": -1.28, "RPBE": -1.71, "range": "0.43 eV, 31% of their mean size (0.05 eV without RPBE)", "signs": "agree"}, "rates": {"about": "By transition-state theory, at kT/h over the highest in free energy of the top and the two sides, with no tunnelling, diffusion or count of equivalent paths. Where two fragments meet, a constant is per site, and is to be multiplied by both coverages. The adsorbate's atoms vibrate harmonically on a rigid slab, with imaginary modes and those under 50 cm⁻¹ raised to that, which understates the entropy of what is loosely bound.", "°C": [200, 300, 400], "forward": {"rev-vdW-DF2_zero_point_change_to_the_top_eV": -0.03, "rev-vdW-DF2_prefactor_over_the_top_at_300_°C_per_s": "2.5e+12", "log10_rate_constant_per_s": {"rev-vdW-DF2": [11.3, 11.5, 11.6], "r²SCAN+rVV10": [11.1, 11.3, 11.5], "optB88-vdW": [11.5, 11.7, 11.8], "RPBE": [10.7, 11.0, 11.2], "range": [0.8, 0.7, 0.6], "range_without_RPBE": [0.4, 0.4, 0.3]}}, "backward": {"rev-vdW-DF2_zero_point_change_to_the_top_eV": -0.15, "rev-vdW-DF2_prefactor_over_the_top_at_300_°C_per_s": "4.3e+11", "log10_rate_constant_per_s": {"rev-vdW-DF2": [-1.8, 0.6, 2.3], "r²SCAN+rVV10": [-2.6, -0.1, 1.7], "optB88-vdW": [-1.6, 0.7, 2.4], "RPBE": [-7.0, -3.7, -1.4], "range": [5.4, 4.4, 3.8], "range_without_RPBE": [1.0, 0.8, 0.7]}}, "from_the_gas": {"about": "Of an ideal gas that is trapped at every collision, and then either leaves or takes this step, on 15 sites a nm².", "collisions_per_site_and_s_at_10_Pa": [6300.0, 5700.0, 5300.0], "log10_chance_per_collision": {"rev-vdW-DF2": [0.0, 0.0, 0.0], "r²SCAN+rVV10": [0.0, 0.0, 0.0], "optB88-vdW": [0.0, 0.0, 0.0], "RPBE": [0.0, 0.0, 0.0], "range": [0.0, 0.0, 0.0], "range_without_RPBE": [0.0, 0.0, 0.0]}}}, "in_rev-vdW-DF2": {"apart": {"Ni(CH2CHCH2)(Cp)*": "Ni to 4 Al and 1 Ni; C to 1 Al (×6)", "Ni(Cp)*": "Ni to 4 Al and 1 Ni", "CH2CHCH2*": "C to 1 Al (×3)"}, "along_the_path": {"before": {"eV_against_the_top_on_the_structures_mesh": -0.15, "parting_Ni1–C7_Å": 2.14, "bonded": "Ni to 4 Al and 1 Ni; C to 1 Al (×6)"}, "top": {"eV_against_the_top_on_the_structures_mesh": 0.0, "parting_Ni1–C7_Å": 3.27, "bonded": "Ni to 4 Al and 1 Ni; C to 1 Al (×5); C to 2 Al"}, "after": {"eV_against_the_top_on_the_structures_mesh": -0.11, "parting_Ni1–C7_Å": 3.73, "bonded": "Ni to 4 Al and 1 Ni; C to 1 Al (×6)"}}, "at_the_top": {"bonds_to_the_slab_Å": {"Ni1–Al(s)": [2.25, 2.26, 2.55, 2.56], "Ni1–Ni(s)": [2.56], "C2–Al(s)": [2.02], "C5–Al(s)": [2.15], "C7–Al(s)": [2.17, 2.31], "C14–Al(s)": [2.14], "C16–Al(s)": [2.06], "C18–Al(s)": [2.28]}, "own_bonds_Å": {"C2–C5": 1.54, "C5–C7": 1.55, "Ni1–C10": 2.01, "C10–C12": 1.4, "C12–C14": 1.45, "C14–C16": 1.55, "Ni1–C18": 2.19, "C10–C18": 1.48, "C16–C18": 1.56}, "bader_charge_e": -4.74, "bader_charges_e": {"Ni1": -1.08, "C2": -0.63, "C5": -0.52, "C7": -0.81, "C10": -0.16, "C12": -0.08, "C14": -0.5, "C16": -0.57, "C18": -0.42}, "work_function_eV": {"clean": 4.22, "with_it": 3.73}, "d_band_centre_of_the_bonded_atoms_when_clean_eV": -1.98, "largest_move_of_a_slab_atom_Å": 0.23, "wavenumbers_cm-1": "84 98 121 151 166 182 188 196 215 241 264 308 348 374 438 457 505 538 554 632 643 673 746 765 810 813 851 884 922 935 947 961 982 993 1002 1026 1044 1082 1111 1130 1200 1206 1232 1312 1333 1375 1392 2695 2852 2866 2874 2901 2944 2953 2994 3006 3083", "structure_Å": "Ni1 0.00 0.00 1.14; C2 2.65 -3.47 1.99; H3 1.93 -4.23 2.34; H4 3.50 -3.46 2.69; C5 1.98 -2.09 1.92; H6 1.39 -1.87 2.83; C7 3.05 -1.00 1.73; H8 2.90 -0.11 2.37; H9 4.04 -1.36 2.13; C10 -0.87 0.91 2.70; H11 -0.08 0.56 3.39; C12 -1.19 2.27 2.56; H13 -0.55 3.08 2.91; C14 -2.50 2.46 1.99; H15 -3.12 3.23 2.48; C16 -3.14 1.05 1.88; H17 -3.87 0.90 2.70; C18 -1.95 0.07 2.14; H19 -2.21 -0.84 2.69; Ni(s) 0.30 -0.31 -1.38; Al(s) 0.76 -2.23 0.15; Al(s) 0.01 1.85 -0.14; Al(s) 2.30 0.13 0.03; Al(s) -1.83 -0.68 -0.01; Al(s) 3.12 -3.88 0.07; Al(s) 4.48 -1.37 -0.05; Al(s) -2.46 3.30 0.02; Al(s) -4.10 0.96 0.06"}}, "doubts": ["Some of these results are doubtful; see the notes after them."], "notes_on_the_results": {"doubts": ["On a rigid slab the saddle has no imaginary mode, so its lowest one is left out of the rates."]}, "run_times": ["a search for a fragment's poses with the learned potential PET-MAD (103 atoms): 1,336 s on 16 vCPUs (AMD EPYC).", "a search for a step's saddles with the learned potential PET-MAD (103 atoms): 1,052 s on 16 vCPUs (Intel Xeon).", "rev-vdW-DF2 search for a saddle and its ends in our DFT code, with the learned potential PET-MAD choosing the steps, 2 runs (103 atoms): 343 to 9,601 s each on 16 vCPUs (Intel Xeon).", "rev-vdW-DF2 relaxation of a slab in our DFT code (84 atoms): 53 s on 16 vCPUs (Intel Xeon).", "rev-vdW-DF2 single point on a slab in our DFT code, with a search for lower electronic states, 3 runs (84 to 103 atoms): 25 to 516 s each on 16 vCPUs (AMD EPYC, Intel Xeon).", "r²SCAN+rVV10 single point on a slab in our DFT code, with a search for lower electronic states, 2 runs (84 to 103 atoms): 148 to 214 s each on 16 vCPUs (AMD EPYC, Intel Xeon).", "optB88-vdW single point on a slab in our DFT code, with a search for lower electronic states, 2 runs (84 to 103 atoms): 37 to 100 s each on 16 vCPUs (AMD EPYC, Intel Xeon).", "RPBE single point on a slab in our DFT code, with a search for lower electronic states, 2 runs (84 to 103 atoms): 31 to 58 s each on 16 vCPUs (AMD EPYC, Intel Xeon).", "searches for saddles and their ends with a learned potential, and not DFT (103 atoms): 11 s on one shared H100.", "rev-vdW-DF2 force constants of an adsorbate by finite differences in our DFT code, 4 runs (103 atoms): 323 to 1,055 s each on 16 vCPUs (AMD EPYC, Intel Xeon)."]}